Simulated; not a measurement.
{"formula": "C14H24Si2", "space_group": "C2/m", "property": "Bader charges", "method": {"name": "r²SCAN+rVV10, with Bader's analysis of the density", "program": "our DFT code", "known_error": "In our tests on over 100 crystals, our DFT code's and VASP's mean charges of an element differed by 0.01 e in the median, and by about 0.3 e at most, in perchlorates, where our DFT code's match a calculation with all the electrons."}, "notes": ["Sites are numbered by element in the order of the structure's list, and are given only where an element's atoms differ by 0.05 e or more.", "A Bader charge is not an oxidation state: in a salt it's usually smaller, and in an alloy it also counts how the atoms share the space.", "Our own script averages the atoms' charges, and gives any maximum of the density on a bond between two like atoms of a non-metal or metalloid to those atoms.", "The remaining notes are on the crystal's structure and ground state.", "In a crystal of molecules, the gap in r²SCAN+rVV10 was typically 35 to 45% narrower than by G₀W₀ in our tests."], "values": {"mean_charges_e": {"Si": 2.96, "C": -0.48, "H": 0.04}, "charges_of_unlike_sites_e": {"C1": -0.06, "C2": -0.81, "C3": -0.8, "C4": -0.05, "C5": -0.8}, "mean_basin_volumes_Å3": {"Si": 4.5, "C": 14.1, "H": 7.1}}, "structure": {"cell": {"a": 13.772, "b": 10.44, "c": 5.53, "beta": 107.4}, "sites": [["Si", "4i", 0.1559, 0, 0.8725], ["C", "4g", 0, 0.3665, 0], ["C", "4i", 0.0377, 0, 0.9635], ["C", "4i", 0.2624, 0, 0.1739], ["C", "8j", 0.0449, 0.4333, 0.2234], ["C", "8j", 0.1582, 0.1482, 0.6852], ["H", "4g", 0, 0.2625, 0], ["H", "4i", 0.3361, 0, 0.1375], ["H", "8j", 0.0792, 0.3817, 0.3982], ["H", "8j", 0.1027, 0.1429, 0.4969], ["H", "8j", 0.1415, 0.2325, 0.7829], ["H", "8j", 0.2338, 0.1609, 0.6622], ["H", "8j", 0.2419, 0.4155, 0.7135]], "relaxed_in": "r²SCAN+rVV10", "starting_structure": "a measured one from the Crystallography Open Database"}, "ground_state": {"method": "r²SCAN+rVV10", "program": "our DFT code", "energy_above_hull_meV_per_atom": 114, "magnetic_order": "none"}, "notes_on_the_results": {"notes": ["The remaining notes are on the crystal's structure and ground state.", "Its volume ends 8% smaller than in the measured structure from which it began. The calculation leaves out thermal and zero-point expansion."]}, "run_times": {"this_property": ["Our DFT code, r²SCAN+rVV10 single point with Bader charges (40 atoms, 96 k-points): 16 s on 16 vCPUs (AMD EPYC)."]}}